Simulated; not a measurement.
{"material": "rutile TiO₂ with 1 Nd for Ti and 1 F for O in 8 formula units, in the lowest arrangement found, stress-free", "wanted": "its energy against competing phases", "series": ["rutile TiO₂ with 1 M for Ti and 1 F for O in 8 formula units, in the lowest arrangement found, stress-free: M changes", "rutile TiO₂ with 1 Nd for Ti in 8 formula units, made neutral, in the lowest arrangement found, stress-free: what makes it neutral changes", "rutile TiO₂ with n times 1 Nd for Ti and 1 F for O, in the lowest arrangement found, stress-free: the share changes"], "method": "Plane-wave PAW DFT in VASP 6.6.1 (a patched build, r10), at 0 K and without spin, in a neutral periodic cell, Ti₇NdO₁₅F. It has a cutoff of 600 eV, mostly the GW potentials, a correction for Pulay stress, and 16 k-points, moved a quarter of a step off Γ. The 4f shell of Nd is held in the core. The learned potential PET-MAD relaxed all 5 distinct arrangements of the added and missing atoms. It then searched for distortions from 184 shaken starts, and PBEsol relaxed its lowest 4 minima and went on from the lowest. The arrangements had two searches, of which the second and longer favoured symmetric ones, and replaced the first only if PBEsol put it 3 meV per formula unit lower. Each functional relaxed the atoms and the lattice itself, and went on downhill wherever a vibration at Γ was unstable, alone or with a strain, whose stiffness was taken from the learned potential. So only distortions with this cell's period were tried. Each other phase has its own search and relaxations, in a cell and on a k-mesh of its own. The α-PbO₂-type cell had no test of its vibrations in DFT. HSE06's energies are for the r²SCAN+rVV10 structures, as PBEsol's on a fine k-mesh plus the hybrid's change from it on a coarse one.", "definitions": "A formula unit is that of the undoped host, TiO₂, with its share of any added or missing atoms. Energies have no zero-point or thermal part, and no surfaces. A cell's framework is the bonds of the cations on Ti's sites, up to 1.3 times each one's mean length. The cell counts as its phase while it keeps most of the ideal framework's bonds, gains few others, and keeps roughly its shape, so it may be tilted, distorted, or rebuilt around a dopant. Coordinations are Hoppe's effective ones.", "known_errors": ["Against measurements, where the first method is judged by marks that were set beforehand.", "The enthalpy from undoped rutile to anatase, brookite and α-PbO₂-type TiO₂, in r²SCAN+rVV10, PBEsol, the LDA and HSE06: 3 changes are off by 169%, 287%, 240% and 305% of their mean size (mark 50%); the sign is right in 0, 0, 0 and 0 of 3 (mark 100%). That misses.", "Every method here puts undoped anatase, brookite and α-PbO₂-type TiO₂ below rutile, though all three are measured to lie above it.", "In four cases, finer k-meshes moved these energies by up to 1.5 meV per formula unit (6% of that difference), and HSE06's by up to 4 meV (1% of that one).", "A doped cell is one arrangement, and not an average over them. So the arrangement, and the cell's shape, can decide the sign of a change, and of a trend with the share.", "The learned potential slightly favours polar forms. Of the first 135 cells that were searched again from another seed, two ended lower, by 1 and 4 meV per formula unit. "], "doubts": ["Some of these results are doubtful; see the notes after them."], "the anatase phase's energy over the rutile one's, in meV per formula unit": {"r²SCAN+rVV10": -49.7, "PBEsol": -74.8, "LDA": -81.7, "HSE06": -89.5, "methods_agree_on_the_sign": "yes"}, "the α-PbO₂-type phase's energy over the rutile one's, in meV per formula unit": {"r²SCAN+rVV10": -57.4, "PBEsol": -24.1, "LDA": -83.6, "methods_agree_on_the_sign": "yes"}, "changes": {"from": "rutile TiO₂, stress-free", "the anatase phase's energy over the rutile one's, in meV per formula unit": {"r²SCAN+rVV10": -45.4, "PBEsol": -12.0, "LDA": -47.1, "HSE06": 1.8, "methods_agree_on_the_sign": "no"}, "the α-PbO₂-type phase's energy over the rutile one's, in meV per formula unit": {"r²SCAN+rVV10": -30.8, "PBEsol": -1.7, "LDA": -55.1, "methods_agree_on_the_sign": "yes"}}, "each_phase_in_r²SCAN+rVV10": {"rutile": {"space_group": "P1", "a_b_c_A": [4.875, 4.897, 2.989], "volume_per_formula_unit_A3": 35.32, "mean_bond_A_and_coordination": {"Ti": [1.92, 5.3], "Nd": [2.34, 6.0]}, "framework's_bonds": {"ideal": 48, "lost": 3, "new": 1}, "largest_shift_from_an_ideal_site_A": 0.53, "HSE06_gap_eV": 4.22}, "anatase": {"space_group": "Cm", "a_b_c_A": [3.769, 3.784, 10.283], "volume_per_formula_unit_A3": 36.65, "mean_bond_A_and_coordination": {"Ti": [1.938, 5.8], "Nd": [2.316, 5.7]}, "framework's_bonds": {"ideal": 48, "lost": 1, "new": 0}, "largest_shift_from_an_ideal_site_A": 0.81, "HSE06_gap_eV": 3.73}, "α-PbO₂-type": {"space_group": "P1", "a_b_c_A": [4.691, 5.491, 4.973], "volume_per_formula_unit_A3": 31.94, "mean_bond_A_and_coordination": {"Ti": [1.948, 5.6], "Nd": [2.389, 7.2]}, "framework's_bonds": {"ideal": 48, "lost": 1, "new": 4}, "largest_shift_from_an_ideal_site_A": 0.96, "HSE06_gap_eV": 4.21}}, "notes_on_the_results": {"doubts": ["The rutile cell is partly rebuilt, since its framework has 1 bond that the ideal phase lacks.", "The α-PbO₂-type cell may be better seen as another phase, since in r²SCAN+rVV10 2 of its Ti's octahedra have twisted into trigonal prisms.", "The α-PbO₂-type cell is partly rebuilt, since its framework has 4 bonds that the ideal phase lacks."]}, "run_times": ["a search with the learned potential PET-MAD, 3 runs (24 atoms): 107 to 186 s each on 16 vCPUs (AMD EPYC).", "a search with the learned potential PET-MAD, 3 runs (24 atoms): 153 to 267 s each on 32 vCPUs (AMD EPYC).", "PBEsol relaxation in VASP, 14 runs (24 atoms): 170 to 1,223 s each on 16 vCPUs (AMD EPYC, Intel Xeon).", "PBEsol forces on displaced atoms in VASP, 16 runs (24 atoms): 777 to 1,567 s each on 16 vCPUs (AMD EPYC, Intel Xeon).", "r²SCAN+rVV10 relaxation in VASP, 4 runs (24 atoms): 844 to 1,671 s each on 16 vCPUs (AMD EPYC).", "PBEsol permittivity and Born charges by perturbation theory in VASP, 3 runs (24 atoms): 740 to 1,163 s each on 16 vCPUs (AMD EPYC).", "r²SCAN+rVV10 forces on displaced atoms in VASP, 10 runs (24 atoms): 610 to 1,555 s each on 16 vCPUs (AMD EPYC).", "r²SCAN+rVV10 relaxation under constant forces in VASP, 2 runs (24 atoms): 1,399 to 2,632 s each on 16 vCPUs (AMD EPYC).", "r²SCAN+rVV10 levels on a fine mesh in VASP (24 atoms): 474 s on 16 vCPUs (AMD EPYC).", "PBEsol relaxation under constant forces in VASP, 2 runs (24 atoms): 392 to 556 s each on 16 vCPUs (AMD EPYC).", "PBEsol levels on a fine mesh in VASP, 4 runs (24 atoms): 314 to 468 s each on 16 vCPUs (AMD EPYC).", "LDA relaxation in VASP, 3 runs (24 atoms): 205 to 469 s each on 16 vCPUs (AMD EPYC).", "LDA forces on displaced atoms in VASP, 7 runs (24 atoms): 89 to 931 s each on 16 vCPUs (AMD EPYC, Intel Xeon).", "LDA permittivity and Born charges by perturbation theory in VASP (24 atoms): 1,018 s on 16 vCPUs (AMD EPYC).", "LDA relaxation under constant forces in VASP, 2 runs (24 atoms): 308 to 404 s each on 16 vCPUs (AMD EPYC).", "LDA levels on a fine mesh in VASP (24 atoms): 293 s on 16 vCPUs (AMD EPYC).", "HSE06 single point in VASP, 3 runs (24 atoms): 456 to 598 s each on 32 vCPUs (AMD EPYC, Intel Xeon).", "dielectric-dependent hybrid single point in VASP (24 atoms): 542 s on 32 vCPUs (Intel Xeon)."]}